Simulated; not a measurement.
{"formula": "Ag4AuZn5", "space_group": "P4/mmm", "property": "Bader charges", "method": {"name": "r²SCAN, with Bader's analysis of the density", "program": "our DFT code", "known_error": "In our tests on over 100 crystals, our DFT code's and VASP's mean charges of an element differed by 0.01 e in the median, and by about 0.3 e at most, in perchlorates, where our DFT code's match a calculation with all the electrons."}, "notes": ["Sites are numbered by element in the order of the structure's list, and are given only where an element's atoms differ by 0.05 e or more.", "A Bader charge is not an oxidation state: in a salt it's usually smaller, and in an alloy it also counts how the atoms share the space.", "Our own script averages the atoms' charges, and gives any maximum of the density on a bond between two like atoms of a non-metal or metalloid to those atoms.", "Electrons between the atoms, as in an electride, count as an atom's unless the density has a maximum there.", "The values leave out spin–orbit coupling."], "values": {"mean_charges_e": {"Ag": -0.29, "Au": -0.69, "Zn": 0.37}, "charges_of_unlike_sites_e": {"Zn1": 0.31, "Zn2": 0.47, "Zn3": 0.31}, "mean_basin_volumes_Å3": {"Ag": 17.8, "Au": 20.1, "Zn": 12.8}}, "structure": {"cell": {"a": 3.172, "c": 15.42}, "sites": [["Ag", "2g", 0, 0, 0.2008], ["Ag", "2g", 0, 0, 0.4001], ["Au", "1a", 0, 0, 0], ["Zn", "1d", 0.5, 0.5, 0.5], ["Zn", "2h", 0.5, 0.5, 0.0987], ["Zn", "2h", 0.5, 0.5, 0.3006]], "relaxed_in": "r²SCAN", "starting_structure": "a calculated one from the Alexandria database"}, "ground_state": {"method": "r²SCAN", "program": "our DFT code", "energy_above_hull_meV_per_atom": 24, "magnetic_order": "none"}, "run_times": {"this_property": ["Our DFT code, r²SCAN single point with Bader charges (10 atoms, 576 k-points): 30 s on 4 vCPUs (AMD EPYC)."]}}